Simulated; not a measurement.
{"formula": "Ca2MnSbO6", "space_group": "P-1", "property": "band gap", "method": {"name": "HSE06, without phonons or spin–orbit coupling, but for the values that name the coupling", "program": "dft", "known_error": "In our tests on 44 magnetic insulators of 3d metals, HSE06 missed the measured gap, mostly an edge of absorption, by 0.7 eV on average, and was usually too wide."}, "notes": ["Whether the gap is direct is judged in the zone of the magnetic cell, which is twice as large as the crystal's primitive cell and folds its bands.", "Excitations within a partly filled d shell can absorb light far below this gap.", "That is with the moments along c, and is only an estimate, since a magnet's band edges may be other states in the two methods.", "The remaining notes are on the crystal's structure and ground state.", "r²SCAN+U can choose the wrong magnetic order, or give one to a crystal that really has none."], "structure": {"cell": {"a": 5.502, "b": 5.644, "c": 7.573, "alpha": 89.55, "beta": 89.63, "gamma": 85.88}, "sites": [["Ca", "2i", 0.0021, 0.5518, 0.2498], ["Ca", "2i", 0.4838, 0.0514, 0.249], ["Mn", "1a", 0, 0, 0], ["Mn", "1h", 0.5, 0.5, 0.5], ["Sb", "1b", 0, 0, 0.5], ["Sb", "1e", 0.5, 0.5, 0], ["O", "2i", 0.0935, 0.0288, 0.7537], ["O", "2i", 0.184, 0.2772, 0.4508], ["O", "2i", 0.219, 0.3143, 0.0438], ["O", "2i", 0.2961, 0.802, 0.0469], ["O", "2i", 0.3027, 0.7921, 0.4493], ["O", "2i", 0.4085, 0.5343, 0.7455]], "relaxed_in": "r²SCAN+U (U = 1.7 eV on Mn)", "starting_structure": "a calculated one from the Materials Project"}, "values": {"band_gap_eV": 2.72, "gap_type": "indirect, but nearly direct", "least_direct_gap_eV": 2.74, "band_gap_with_spin_orbit_eV": 2.72, "sizes_of_the_largest_moments_within_atomic_spheres_μB": {"Mn": 3.34}}, "ground_state": {"method": "r²SCAN+U", "program": "dft", "energy_above_hull_meV_per_atom": 0, "band_gap_eV": 1.44, "band_gap_with_spin_orbit_eV": 1.44, "magnetic_order": "antiferromagnetic"}, "notes_on_the_results": {"notes": ["Spin–orbit coupling doesn't change the gap in r²SCAN+U on this structure, and so is taken not to change HSE06's."]}, "run_times": {"this_property": ["HSE06 single point (40 atoms, 16 k-points, spin-polarised): 42 s on 32 vCPUs (AMD EPYC)."]}}